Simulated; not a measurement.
{"property": "how strain changes a hop's barrier", "host": "zinc-blende ZnS", "formula": "ZnS", "defect": "Cl on a site of S paired with a vacancy of S", "symbol": "Cl_S–v_S", "method": "Plane-wave PAW DFT, in a supercell of 256 sites with one k-point away from Γ, Gaussian smearing of 0.01 eV and no symmetry, at 0 K and without vibrations, dispersion or spin–orbit coupling. The starts are the lowest form and the highest saddle of the lowest path for long-range travel that a search with elastic bands had found in r²SCAN, without strain and with an older build. That path keeps the vacancy within 5.3 Å of the guest. r²SCAN relaxed the atoms to 0.005 eV/Å without strain, and to 0.01 at each strain of the series. The saddle, to twice those forces, came from a minimum-mode search that tested its curvature and order once but not its ends, and was mostly followed by relaxations across that mode and our own Newton steps along it. HSE06 and PBEsol each moved the atoms again, without strain. Each method has its own lattice and elastic constants, and its cutoff's middle is 450 eV in r²SCAN, 390 eV in HSE06 and 390 eV in PBEsol. Each relaxed cell was searched for lower electronic states. A strained one starts from the unstrained structure and magnetic order, so another form may come lower under strain. Dipoles come from the stress less the perfect supercell's, averaged over the defect's own symmetry. Charged formation energies have Kumagai and Oba's correction, with r²SCAN's static permittivity and its slope in the strain. Their dipoles take the band edge's own slope, in place of the program's estimated offset. A barrier is a plain difference of energies.", "known_error": "This kind missed its check against measurements. The main methods missed five measured migration volumes, all small, by 93% of their mean size on average. Only one was in a host with a gap, germanium, where r²SCAN has the right sign but over twice the size. No saddle's anisotropy was checked. A migration volume can depend on the supercell's size, mostly in oxides and Ge. In r²SCAN a larger supercell changed 13 of 77 migration volumes by over 10% and 0.5 Å³, with a median of 19% among those. Ten of them were among the 32 in oxides, and two among the five in Ge.", "definitions": "Strain and stress are positive in tension. The conventional cell's a lies along x and its b in the plane of x and y, and tensors are listed as xx, yy, zz, yz, xz and xy. The elastic dipole is minus the formation energy's slope in the strain, with the atoms' chemical potentials fixed. The relaxation volume is that energy's slope in the pressure, where 1 Å³ is 6.24 meV/GPa. It's the crystal's change of volume at a fixed number of sites. An atom's listed neighbours are only its nearest, and may leave out bonds that are over about a tenth longer. So these volumes and the series leave out the new site that a vacancy's atom may take elsewhere, which its formation volume and enthalpy would include. A charged defect's values depend on where its electrons go, and have the Fermi level tied to the valence band's top unless they name the conduction band. Where a strain splits either edge, dipoles and slopes take its mean. The barrier is the saddle's energy over the lowest form's, which needn't lie beside it, and leaves out the defect's formation. The migration dipole is the saddle's less the mean over the lowest form's orientations, and a positive migration volume means that pressure raises the barrier. Under biaxial strain the crystal is a film on the named plane with a free face, and under uniaxial stress a bar along the named direction with free sides, both by linear elasticity. Slopes are for the printed orientation under each equivalent plane or direction. The series takes at each sign the one that lowers the energy most, as if the defect could turn, and does so for the form and the saddle separately, so it gives the easiest copy of this hop, which needn't be enough for long-range travel. The barrier's slopes hold only while a strain splits the lowest form's orientations by less than kT.", "notes": ["The guest and the vacancy have formal charges of one sign, so the pair may not stay together.", "At the charge +3: In the search this pair lay above its separated parts at every Fermi level, so it isn't bound, and would last only while they can't move.", "This charge needn't be the stable one at a given Fermi level."], "host_crystal": {"space_group": "F-43m", "a_b_c_Å": {"r²SCAN": [5.39, 5.39, 5.39], "HSE06": [5.425, 5.425, 5.425], "PBEsol": [5.357, 5.357, 5.357]}, "volume_per_atom_Å3": {"r²SCAN": 19.58, "HSE06": 19.96, "PBEsol": 19.21}, "bulk_modulus_GPa": {"r²SCAN": 79, "HSE06": 75, "PBEsol": 79}, "elastic_constants_in_r²SCAN_GPa": {"C11": 107, "C12": 64, "C44": 50}, "band_gap_eV": {"r²SCAN": 2.71, "HSE06": 3.28, "PBEsol": 2.09}, "gap_under_pressure_meV_per_GPa": {"r²SCAN": 58.5, "HSE06": 63.2, "PBEsol": 54.6}}, "lowest_form": {"charge": 3, "net_spin_μB": 0, "structure_in_r²SCAN": {"point_group_within_0.04_Å": "m", "in_words": "One Cl has 1 Zn at 2.34 Å and 3 Zn at 2.65 to 2.72 Å, and lies on a site of S, which in the perfect crystal has 4 neighbours at a mean 2.33 Å. A site of S, which in the perfect crystal has 4 neighbours at a mean 2.33 Å, is empty, with 4 Zn at 2.93 to 2.97 Å from its middle. The host's other largest moves are Zn by 0.65 Å, Zn by 0.61 Å, Zn by 0.61 Å and Zn by 0.60 Å.", "nearest_atoms_Å": ["Cl 1.33 -1.33 0.00", "Zn 0.31 -0.31 1.84", "Zn -0.16 -2.91 -1.51", "Zn 2.91 0.16 -1.51", "Zn 2.92 -2.92 1.54", "Zn -3.03 3.03 1.69", "Zn -3.06 -0.35 -1.69", "Zn 0.35 3.06 -1.69"]}, "Bader_charges_and_volumes_in_r²SCAN": "Cl -0.65 e and 28.2 Å³; the perfect host's S -0.97 e and 26.1 Å³; the perfect host's Zn +0.97 e and 13.1 Å³", "elastic_dipole_eV": {"r²SCAN": [16.4, 16.4, 16.3, -0.3, 0.3, 0.2], "HSE06": [16.1, 16.1, 16.0, -0.3, 0.3, 0.3], "PBEsol": [16.5, 16.5, 16.3, -0.3, 0.3, 0.2]}, "relaxation_volume_Å3": {"r²SCAN": 33.4, "HSE06": 34.4, "PBEsol": 33.3}, "relaxation_volume_with_the_Fermi_level_at_the_conduction_band_Å3": {"r²SCAN": 61.5, "HSE06": 64.7, "PBEsol": 59.6}}, "saddle": {"charge": 3, "net_spin_μB": 0, "structure_in_r²SCAN": {"point_group_within_0.04_Å": "m", "in_words": "One Cl has 1 Zn at 2.38 Å and 3 Zn at 2.56 to 2.69 Å, and lies 0.20 Å from a site of S, which in the perfect crystal has 4 neighbours at a mean 2.33 Å. One S lies between the sites, with 1 Zn at 2.15 Å and 2 Zn at 2.49 Å. A site of S, which in the perfect crystal has 4 neighbours at a mean 2.33 Å, is empty, with 2 Zn at 2.44 to 2.53 Å and 2 Zn at 2.78 to 2.92 Å from its middle. A second has the same distances. The host's other largest moves are Zn by 0.58 Å, Zn by 0.58 Å, Zn by 0.46 Å and Zn by 0.46 Å.", "nearest_atoms_Å": ["S -0.17 1.06 0.17", "Cl 0.98 -2.28 -0.98", "Zn -0.46 -1.06 0.46", "Zn -0.18 2.05 -2.12", "Zn 2.12 2.05 0.18", "Zn 2.46 -3.69 0.56", "Zn -0.56 -3.69 -2.46", "Zn 2.47 -0.60 -2.47", "Zn -3.29 2.26 0.69", "Zn -0.69 2.26 3.29", "Zn -3.44 -1.08 -2.61", "Zn 2.61 -1.08 3.44"]}, "Bader_charges_and_volumes_in_r²SCAN": "Cl -0.65 e and 26.8 Å³; S -0.99 e and 32.7 Å³", "elastic_dipole_eV": {"r²SCAN": [14.3, 21.4, 14.3, 0.0, -1.6, 0.0], "HSE06": [14.4, 21.0, 14.4, 0.0, -1.7, 0.0], "PBEsol": [14.1, 20.8, 14.1, 0.0, -1.3, 0.0]}, "relaxation_volume_Å3": {"r²SCAN": 33.9, "HSE06": 35.5, "PBEsol": 33.2}, "relaxation_volume_with_the_Fermi_level_at_the_conduction_band_Å3": {"r²SCAN": 62.0, "HSE06": 65.9, "PBEsol": 59.4}}, "hop": {"largest_moves_between_its_ends": "S by (-2.8, 0.0, -2.8) Å and Zn by (-0.8, 0.0, -0.8) Å", "barrier_eV": {"r²SCAN": 1.57, "HSE06": 1.52, "PBEsol": 1.51}, "migration_dipole_eV": {"r²SCAN": [-2.1, 5.0, -2.1, 0.0, -1.6, 0.0], "HSE06": [-1.6, 5.0, -1.6, 0.0, -1.7, 0.0], "PBEsol": [-2.3, 4.4, -2.3, 0.0, -1.3, 0.0]}, "migration_volume_Å3": {"r²SCAN": 0.6, "HSE06": 1.2, "PBEsol": -0.1}, "slopes_of_the_barrier": {"meV_per_%_of_biaxial_strain": {"(0 0 1), (1 0 0)": {"r²SCAN": -54, "HSE06": -53, "PBEsol": -49}, "(0 1 0)": {"r²SCAN": 102, "HSE06": 91, "PBEsol": 99}}, "meV_per_%_of_strain_under_uniaxial_stress": {"[1 1 0], [1 -1 0], [0 1 1], [0 1 -1]": {"r²SCAN": -28, "HSE06": -27, "PBEsol": -25}, "[1 0 -1]": {"r²SCAN": 37, "HSE06": 30, "PBEsol": 38}, "[1 0 1]": {"r²SCAN": 69, "HSE06": 63, "PBEsol": 64}}}, "classical_rates_with_an_assumed_prefactor_of_1e13_per_s": {"at_400_°C": {"log10_of_hops_per_s": {"r²SCAN": 1.2, "HSE06": 1.6, "PBEsol": 1.7}, "factor_at_1_GPa_of_pressure": {"r²SCAN": 0.94, "HSE06": 0.88, "PBEsol": 1.0}, "range_of_the_methods_in_decades": 0.5}}}, "agreement_of_the_methods": "Each of the defect's volumes and slopes has 3 methods. Of the 10 that aren't close to zero, they differ on the sign of 1 (the migration volume), and their range is a median 10% of the largest size.", "series_in_r²SCAN": {"hydrostatic_pressure": {"volume_change_%": [-1.5, 0.0, 1.5], "pressure_GPa": [1.22, 0.0, -1.14], "lowest_form": {"mean_distance_from_Cl_to_its_1_nearest_Zn_Å": [2.33, 2.336, 2.342], "mean_distance_from_an_empty_site_of_S_to_its_neighbours_Å": [2.914, 2.945, 2.977]}, "saddle": {"mean_distance_from_Cl_to_its_3_nearest_Zn_Å": [2.485, 2.499, 2.514], "mean_distance_from_an_empty_site_of_S_to_its_neighbours_less_any_that_has_left_its_site_Å": [2.635, 2.667, 2.697]}, "barrier_eV": [1.574, 1.574, 1.566]}, "biaxial_strain_on_(0 0 1)_unless_another_is_named": {"strain_%": [-2.0, -1.0, 0.0, 1.0, 2.0], "stress_GPa": [-2.03, -0.98, 0.0, 0.92, 1.78], "volume_change_per_unit_strain": 0.8, "lowest_form": {"plane": ["(0 1 0)", "(0 1 0)", null, "(0 0 1)", "(0 0 1)"], "mean_distance_from_Cl_to_its_1_nearest_Zn_Å": [2.328, 2.332, 2.336, 2.338, 2.34], "mean_distance_from_an_empty_site_of_S_to_its_neighbours_Å": [2.91, 2.928, 2.945, 2.96, 2.973]}, "saddle": {"plane": ["(0 1 0)", "(0 1 0)", null, "(0 0 1)", "(0 0 1)"], "mean_distance_from_Cl_to_its_3_nearest_Zn_Å": [2.489, 2.494, 2.499, 2.51, 2.522], "mean_distance_from_an_empty_site_of_S_to_its_neighbours_less_any_that_has_left_its_site_Å": [2.614, 2.641, 2.667, 2.675, 2.687]}, "barrier_eV": [1.349, 1.468, 1.574, 1.534, 1.485]}, "uniaxial_stress_along_[1 1 0]_unless_another_is_named": {"strain_%": [-1.0, 0.0, 1.0], "stress_GPa": [-0.99, 0.0, 0.96], "volume_change_per_unit_strain": 0.41, "lowest_form": {"direction": ["[1 0 -1]", null, "[1 1 0]"], "mean_distance_from_Cl_to_its_1_nearest_Zn_Å": [2.332, 2.336, 2.338], "mean_distance_from_an_empty_site_of_S_to_its_neighbours_Å": [2.937, 2.945, 2.954]}, "saddle": {"direction": ["[1 0 1]", null, "[1 1 0]"], "mean_distance_from_Cl_to_its_3_nearest_Zn_Å": [2.491, 2.499, 2.502], "mean_distance_from_an_empty_site_of_S_to_its_neighbours_less_any_that_has_left_its_site_Å": [2.656, 2.667, 2.67]}, "barrier_eV": [1.508, 1.574, 1.554]}}, "run_times": ["r²SCAN relaxation and search for lower states of the perfect supercell, in the DFT code (256 atoms): 191 s on 32 vCPUs (AMD EPYC).", "r²SCAN relaxation and search for lower states, in the DFT code (255 atoms): 319 s on 32 vCPUs (AMD EPYC 9755).", "r²SCAN relaxations and searches for lower states under strain of the perfect supercell, in the DFT code, 6 runs (256 atoms): 532 to 923 s each on 32 vCPUs (AMD EPYC, AMD EPYC 9755, Intel Xeon).", "r²SCAN relaxations and searches for lower states under strain, in the DFT code (255 atoms): 1,963 s on 32 vCPUs (AMD EPYC 9755).", "r²SCAN saddle search and search for lower states, in the DFT code (255 atoms): 1,039 s on 32 vCPUs (Intel Xeon 6975P-C).", "r²SCAN saddle searches and searches for lower states under strain, in the DFT code (255 atoms): 4,176 s on 32 vCPUs (AMD EPYC 9755).", "HSE06 relaxation and search for lower states of the perfect supercell, in the DFT code (256 atoms): 50 s on one H200.", "HSE06 relaxation and search for lower states, in the DFT code (255 atoms): 57 s on one H100.", "HSE06 saddle search and search for lower states, in the DFT code (255 atoms): 61 s on one H100.", "PBEsol relaxation and search for lower states of the perfect supercell, in the DFT code (256 atoms): 278 s on 16 vCPUs (Intel Xeon).", "PBEsol relaxation and search for lower states, in the DFT code (255 atoms): 312 s on 16 vCPUs (AMD EPYC 9755).", "PBEsol saddle search and search for lower states, in the DFT code (255 atoms): 487 s on 16 vCPUs (Intel Xeon Platinum 8375C)."]}